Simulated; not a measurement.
{"formula": "C16H24MnN6O10S4", "space_group": "P-1", "property": "magnetocrystalline anisotropy and orbital moments", "method": {"name": "r²SCAN with spin–orbit coupling, in the projected form, by second variation", "program": "dft", "known_error": "On insulators with first-row d³ or high-spin d⁵ ions in our tests, it missed the measured anisotropy by up to 0.35 meV per magnetic atom. On eight of those in the DFT code, second variation missed by up to 0.13 meV, which was half of that crystal's measured value, and gave the wrong sign for one with a tiny anisotropy. r²SCAN has no unique form for spins that can tilt. On 60 random magnets with small cells, in the DFT code but with older PAW data and coarser k-meshes, the spin–orbit part in its multicollinear form, which we trust less, differed from the projected form's by a median of 21%, and had the other sign for 6. In the projected form, second variation came within 10% of self-consistent runs for 56 of the 58 of those that had both."}, "notes": ["These values belong to the calculated collinear order, which may well not be the real one, and another order would have others.", "The anisotropy is for 0 K, and includes the dipolar energy.", "The remaining notes are on the crystal's structure and ground state.", "Without a U, the gap in r²SCAN+rVV10 of a compound with moments on an open d shell can be several times too narrow.", "r²SCAN+rVV10 can choose the wrong magnetic order, or give one to a crystal that really has none."], "caution": "Some of these results are doubtful; see the notes after them.", "values": {"anisotropy_constant_MJ_per_m3": 0.003, "anisotropy_energy_meV_per_magnetic_atom": 0.011, "easy_axis": "[1 0.93 −0.39]", "hard_axis": "[0.06 −0.04 1]", "direction_is_clear_of_the_known_error": false, "spin_magnetisation_T": 0.1}, "structure": {"cell": {"a": 6.591, "b": 9.559, "c": 10.65, "alpha": 63.75, "beta": 88.05, "gamma": 84.13}, "sites": [["N", "2i", 0.3363, 0.8072, 0.5836], ["N", "2i", 0.3913, 0.559, 0.8288], ["N", "2i", 0.4122, 0.6674, 0.5896], ["H", "2i", -0.0055, 0.485, 0.4041], ["H", "2i", 0.0307, 0.6956, 0.0689], ["H", "2i", 0.0615, 0.4397, 0.1947], ["H", "2i", 0.0713, 0.2629, 0.6428], ["H", "2i", 0.2149, 0.0064, 0.6647], ["H", "2i", 0.2179, 0.7056, 0.1569], ["H", "2i", 0.3368, 0.1518, 0.8587], ["H", "2i", 0.3433, 0.904, 0.3673], ["H", "2i", 0.3512, 0.6693, 0.8174], ["H", "2i", 0.3954, 0.9756, 0.8896], ["H", "2i", 0.3578, 0.4657, 0.9184], ["H", "2i", 0.445, 0.6524, 0.501], ["Mn", "1a", 0, 0, 0], ["C", "2i", 0.0589, 0.3707, 0.4166], ["C", "2i", 0.0962, 0.3466, 0.2983], ["C", "2i", 0.1017, 0.2475, 0.5487], ["C", "2i", 0.1824, 0.102, 0.5618], ["C", "2i", 0.1777, 0.2008, 0.3114], ["C", "2i", 0.2227, 0.075, 0.444], ["C", "2i", 0.307, 0.9209, 0.4605], ["C", "2i", 0.4289, 0.5395, 0.7141], ["O", "2i", 0.0814, 0.7518, 0.1169], ["O", "2i", 0.1204, 0.0508, 0.1645], ["O", "2i", 0.1512, 0.3313, 0.0395], ["O", "2i", 0.2885, 0.0478, 0.9017], ["O", "2i", 0.451, 0.1518, 0.1511], ["S", "2i", 0.2295, 0.1821, 0.1548], ["S", "2i", 0.499, 0.6383, 0.2828]], "relaxed_in": "r²SCAN+rVV10", "starting_structure": "a measured one from the Crystallography Open Database"}, "ground_state": {"method": "r²SCAN+rVV10", "program": "dft", "energy_above_hull_meV_per_atom": 200, "magnetic_order": "ferromagnetic", "kind_of_order_is_decided_in_this_method": false}, "notes_on_the_results": {"notes": ["Spin–orbit coupling is added to the collinear state by second variation. In r²SCAN the spin moments within atomic spheres are Mn 4.24 μB. Without spin–orbit coupling, and on a rough k-mesh, the gap is about 1.9 eV.", "The easiest direction comes out as [1 0.93 −0.39]. Spins along [1 −0.66 0.21] cost 0.0111 meV per magnetic atom more, and along [0.06 −0.04 1], the hardest, 0.0356. The barrier between the first two is K = 0.0030 MJ/m³. K is less than semilocal functionals usually miss by in an insulator, so which direction is easier isn't settled.", "In meV per magnetic atom, the energy along [1 −0.66 0.21] less that along [1 0.93 −0.39] is made of +0.0089 from spin–orbit coupling in second variation and +0.0022 from the dipolar fields between the atoms (without a sample's shape). Half the change in each element's spin–orbit energy is N +0.0000, H +0.0000, Mn +0.0058, C +0.0000, O +0.0009, S +0.0023. That splits what two elements cause together equally between them, and would add up to the first part if second order were exact.", "Orbital moments projected on orthogonalised (Löwdin) atomic orbitals are all under 0.002 μB.", "The anisotropy field 2|K|/M would be 0.076 T and the hardness 0.63, but no field, magnetic hardness or energy product is given as a value, since K's sign isn't settled.", "The dipolar part is summed over the spin density of the run without spin–orbit coupling. It leaves out each atom's field on itself, taking an atom to be all the points that lie nearest to it. With touching spheres as the atoms, it would be −0.0023 meV per magnetic atom, in place of +0.0022.", "In its projected form, r²SCAN sees the spin density only along the direction that is being tested, so a tilt of the spins away from that direction has no exchange field.", "The finest k-mesh has 192 points, with a smearing of 0.05 eV. The directions are compared by their free energies at that smearing. The PAW data and the cutoff, of 594 eV, are the defaults of the DFT code.", "The remaining notes are on the crystal's structure and ground state.", "The magnetic order is undecided, since the lowest states are too close to rank with confidence."]}, "run_times": {"this_property": ["r²SCAN single point (61 atoms, 24 k-points, spin-polarised): 26 s on 8 vCPUs (Intel Xeon).", "NumPy and SciPy, dipolar sum over the spin density: 61 s on 8 vCPUs (Intel Xeon).", "r²SCAN single point with force-theorem magnetic anisotropy, continued from the converged state, 2 runs (61 atoms, 24 k-points, spin-polarised): 2.2 min and 11 min (192-point k-mesh for the non-self-consistent bands) on 8 vCPUs (Intel Xeon).", "Together these used 1.9 vCPU-hours."]}}